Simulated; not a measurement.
{"formula": "Ti9Nb4Al11", "space_group": "Cmmm", "property": "plasma frequency and Fermi velocity", "method": {"name": "r²SCAN", "program": "The DFT code and BoltzTraP2 26.3.1", "known_error": "In our tests on 28 metals, its plasma frequencies missed the measured ones by 13% in the median and were mostly too high, most of all in the magnets Fe and FeSn, at 1.7 and 2.6 times the measured."}, "notes": ["BoltzTraP2 interpolated the bands from 12285 irreducible k-points. The sums over the Fermi surface are at 300 K, without spin–orbit coupling. The plasma frequency is Drude's, unscreened. All electrons are taken to have one mean free path λ, which isn't calculated. Correlations that make electrons heavier are left out.", "These are the figures of the magnetic order that is given, and can change much with that order.", "The remaining notes are on the crystal's structure and ground state.", "r²SCAN can give a metal moments that are too large, or that the real one lacks, and can choose the wrong order."], "caution": "The crystal's structure or ground state is in some doubt; see the notes after the results.", "structure": {"cell": {"a": 16.717, "b": 16.926, "c": 2.793}, "sites": [["Ti", "2a", 0, 0, 0], ["Ti", "8p", 0.085, 0.3811, 0], ["Ti", "8p", 0.2473, 0.124, 0], ["Nb", "8p", 0.0846, 0.1361, 0], ["Al", "2c", 0.5, 0, 0.5], ["Al", "4h", 0.1521, 0, 0.5], ["Al", "4h", 0.3284, 0, 0.5], ["Al", "4j", 0, 0.2594, 0.5], ["Al", "8q", 0.1678, 0.2554, 0.5]], "relaxed_in": "r²SCAN", "starting_structure": "a calculated one from the Alexandria database"}, "values": {"plasma_frequency_eV": 2.73, "rms_fermi_velocity_1e5_m_per_s": 3.04, "resistivity_times_mean_free_path_1e-16_ohm_m2": 21.9, "lowest_plasma_frequency_eV": 2.25, "highest_plasma_frequency_eV": 3.3, "resistivity_times_mean_free_path_along_best_axis_1e-16_ohm_m2": 15.8, "resistivity_times_mean_free_path_along_worst_axis_1e-16_ohm_m2": 28.5, "spin_polarisation_of_current_percent": 6}, "ground_state": {"method": "r²SCAN", "program": "dft", "energy_above_hull_meV_per_atom": 59, "magnetic_order": "ferromagnetic", "kind_of_order_is_decided_in_this_method": false}, "notes_on_the_results": {"notes": ["The plasma frequency is 3.30 eV along c, 2.54 along a and 2.25 along b, with a root mean square of 2.73.", "The resistivity times λ is 15.8 × 10⁻¹⁶ Ω m² along c, 26.0 along a and 28.5 along b, with a harmonic mean of 21.9.", "The mean plasma frequency is 1.99 eV for the majority spin and 1.88 eV for the minority spin, which add in squares. In these sums the two spins have 0.28 and 0.23 states per eV and atom, with root-mean-square velocities of 2.96 and 3.14 × 10⁵ m/s. With one relaxation time, the current's spin polarisation is 6%, in favour of the majority spin.", "The remaining notes are on the crystal's structure and ground state.", "The magnetic order is undecided, since the lowest states are too close to rank with confidence."]}, "run_times": {"this_property": ["r²SCAN single point with band energies, 51 runs (24 atoms, 312 k-points, spin-polarised): from 61 s (bands at 104 k-points) to 4.3 min (bands at 438 k-points) on 16 vCPUs, summing to 2.3 h.", "BoltzTraP2, band interpolation and Boltzmann transport, 5 runs (24 atoms): from 4 s (24 bands, 42 irreducible k-points) to 18 s (25 bands, 1,647 irreducible k-points) on 4 vCPUs (AMD EPYC), summing to 39 s.", "BoltzTraP2, band interpolation and Boltzmann transport, 2 runs (24 atoms, 25 bands): 82 s (4,389 irreducible k-points) and 9.9 min (12,285 irreducible k-points) on 32 vCPUs.", "Together these used 42 vCPU-hours."]}}